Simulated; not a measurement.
{"formula": "Na3Cd2TcO6", "space_group": "C2/m", "property": "band gap", "method": {"name": "HSE06, without phonons or spin–orbit coupling", "program": "dft", "known_error": "In our one test on a magnet of a 4d or 5d metal HSE06's gap was about 2 eV wider than the measured one, and in 44 magnetic insulators of 3d metals it missed by 0.7 eV on average."}, "notes": ["Whether the gap is direct is judged in the zone of the magnetic cell, which is twice as large as the crystal's primitive cell and folds its bands.", "The remaining notes are on the crystal's structure and ground state.", "r²SCAN can choose the wrong magnetic order, or give one to a crystal that really has none."], "caution": "Some of these results are doubtful; see the notes after them.", "values": {"band_gap_eV": 1.62, "gap_type": "indirect", "least_direct_gap_eV": 1.71}, "structure": {"cell": {"a": 5.667, "b": 9.784, "c": 5.681, "beta": 110.15}, "sites": [["Na", "2a", 0, 0, 0], ["Na", "4g", 0, 0.3317, 0], ["Cd", "4h", 0, 0.1682, 0.5], ["Tc", "2d", 0, 0.5, 0.5], ["O", "4i", 0.2834, 0, 0.7054], ["O", "8j", 0.2168, 0.3543, 0.7173]], "relaxed_in": "r²SCAN", "starting_structure": "a calculated one from the Alexandria database"}, "ground_state": {"method": "r²SCAN", "program": "dft", "energy_above_hull_meV_per_atom": 29, "band_gap_eV": 0.35, "magnetic_order": "antiferromagnetic"}, "notes_on_the_results": {"notes": ["HSE06 can hold up moments and open a false gap in a compound of a 4d or 5d metal that is really a metal, as many ruthenates and molybdates are.", "The remaining notes are on the crystal's structure and ground state.", "In its magnetic order, a distortion strains the crystal by up to 0.3% and shifts atoms by up to 0.04 Å, which is averaged out in the structure that is given."]}, "run_times": {"this_property": ["HSE06 single point with band energies (24 atoms, 32 k-points, bands at 10 k-points, spin-polarised): 2.6 min on 16 vCPUs (Intel Xeon)."]}}